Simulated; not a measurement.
{"formula": "NiVO3", "space_group": "P-1", "property": "refractive index and optical absorption", "method": {"name": "r²SCAN+U by independent particles, moved to HSE06's gap, without excitons, local fields, phonons or spin–orbit coupling", "program": "dft", "known_error": "We have no test on magnets, and in our tests on 54 other crystals with direct gaps over 1.2 eV, it missed the refractive index measured below the gap by 3% on average."}, "notes": ["The onsets share the error of HSE06's gap. In our tests on 44 magnetic insulators of 3d metals, HSE06 missed the measured gap, mostly an edge of absorption, by 0.7 eV on average, and was usually too wide.", "The remaining notes are on the crystal's structure and ground state.", "In our tests on oxides, the gap in r²SCAN with a U missed measured ones by 0.5 eV on average, and was about as often too wide as too narrow.", "r²SCAN+U can choose the wrong magnetic order, or give one to a crystal that really has none."], "caution": "Some of these results are doubtful; see the notes after them.", "values": {"refractive_index_at_long_wavelengths": 2.35, "electronic_permittivity": 5.53, "refractive_index_at_589_nm": 2.47, "refractive_index_at_589_nm_by_polarisation": {"at 50° from c": 2.37, "at 18° from b": 2.39, "at 25° from a": 2.63}, "birefringence_at_long_wavelengths": 0.235, "birefringence_at_589_nm": 0.266, "abbe_number": null, "onset_of_direct_absorption_at_1_per_μm_eV": 2.76, "onset_above_band_gap_eV": 0.09, "onset_of_direct_absorption_at_10_per_μm_eV": 4.08, "direct_absorption_at_589_nm_per_μm": 0, "efficiency_of_an_ideal_solar_cell_0.5_μm_thick_by_direct_absorption_percent": 7.2}, "structure": {"cell": {"a": 4.896, "b": 4.982, "c": 5.366, "alpha": 62.64, "beta": 64.54, "gamma": 61.33}, "sites": [["Ni", "2i", 0.1519, 0.148, 0.0522], ["V", "2i", 0.3571, 0.3385, 0.4433], ["O", "2i", 0.0723, 0.4438, 0.2618], ["O", "2i", 0.265, 0.9367, 0.7364], ["O", "2i", 0.4596, 0.7284, 0.2599]], "relaxed_in": "r²SCAN+U (U = 2.4 eV on Ni and 1 eV on V)", "starting_structure": "a calculated one from the Materials Project"}, "ground_state": {"method": "r²SCAN+U", "program": "dft", "energy_above_hull_meV_per_atom": 12, "magnetic_order": "antiferromagnetic"}, "notes_on_the_results": {"notes": ["Every transition is moved up by 1.52 eV, which makes the least direct gap 2.72 eV, as in HSE06. The band gap in HSE06 is 2.68 eV, and without phonons nothing is absorbed between the two.", "The transition across r²SCAN+U's least direct gap is weak: its Kane energy 2|p|²/m is 0.01 eV, as a mean over polarisations. No transition at that point up to 3.0 eV higher has a mean Kane energy of 1 eV.", "Some polarisation reaches 1 per μm at 2.72 eV, and at 2.91 eV all of them do, a spread of 0.19 eV. The first polarisation lies at 37° from c and the last at 23° from a, 85° apart.", "Up to 10 eV, the mean ε₂, smoothed, has peaks of 0.86 at 3.2 eV, 6.8 at 5.0 eV and 7.4 at 7.9 eV.", "The mean index rises by 0.1103 from 656 to 486 nm, for an Abbe number of 13.3, which doesn't count, since the crystal absorbs at or near those wavelengths.", "Sunlight (AM1.5G) offers 4.2 mA/cm² above the band gap of 2.68 eV, of which a film 500 nm thick on a mirror, with no reflection at its front, absorbs 3.3. With only the radiative loss of a perfect absorber with that gap, a film's efficiency would be 7.2%. That is as uncertain as the absorption near the edge.", "The shift exceeds the gap that it corrects, so the strength of the absorption near the edge is uncertain. Where that absorption is strong, the index is uncertain too, even at long wavelengths. In a magnet one shift for all transitions is crude, and those within an ion's own shell, which colour many such crystals, are missing.", "The remaining notes are on the crystal's structure and ground state.", "The crystal's relaxation began in space group P1 with 10 atoms in the primitive cell, and ended within 0.03 Å of the higher symmetry of space group P-1."]}, "run_times": {"this_property": ["HSE06 single point with band energies (20 atoms, 48 k-points, bands at 9 k-points, spin-polarised): 90 s on 16 vCPUs (AMD EPYC).", "r²SCAN+U single point with independent-particle optics, 2 runs (20 atoms, 224 k-points, spin-polarised): 67 s (1 k-point for the optics, 65 empty bands) and 15 min (89 empty bands) on 16 vCPUs (AMD EPYC).", "Together these used 4.7 vCPU-hours."]}}